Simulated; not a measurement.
{"material": "amorphous SiO₂/largely crystalline HfO₂ with an oxide layer of 50% Ge and 50% Rb, at 3.6×10¹⁴ cations/cm²", "family": "thinner and thicker dipole layers between amorphous silica and largely crystalline hafnia", "design": {"dopant": "Rb", "codopant": "Ge", "share": 50, "cations": 4}, "added_cations_1e14_per_cm2": {"Ge": 1.81, "Rb": 1.81}, "method": "Learned potentials made this structure. NEP89 quenched the two films, and PET-MAD relaxed them, and then, with every mass set to 25 u, melted the middle of the stack at 5000 K, held it at 3200 K for 4.5 ps, cooled it to 1400 K in 9 ps and then to 100 K, and relaxed it. r²SCAN at 500 eV (PAW, Γ point, dipole correction) then relaxed it for up to 12 steps, towards 0.12 eV/Å. Atoms tagged 0 stayed where the potentials put them, and those tagged 2 moved as one body. The undoped stacks' and crystalline oxides' values were calculated beforehand in the DFT code, with the same PAW files. A threshold shift is the vacuum step of a blank, which is the same stack with a layer of HfO₂, less this stack's. The blank's layer has as many cations as this one. What HSE06 adds to the blank is taken from a blank with eight. No cell was tested for whether bonds still join the silica to the hafnia.", "check_against_measurements": "At this dose the method failed its check. With La, Al and Y, mean shifts from the blank were 0.165 V off, where predicting no shift gives 0.166, though the three came out in the measured order. From the stack with no layer, which wasn't the check's zero, they were 0.05 V off. The measured values were interpolated or scaled from other doses, and the other elements and quantities are unchecked at this one. No measured shift was compared for Ge. No measured shift was compared for Rb.", "limits": "There is no silicon channel, gate metal or fixed charge, and the layer was put at the interface by hand. The potentials have no explicit long-range electrostatics. PET-MAD's energies favour large dipoles more than r²SCAN's do, so it probably exaggerates differences between layers. The slab's free faces can set its gap. The melt's height is fixed by an assumed volume for each oxide, which the added thickness mostly repeats.", "note": "This is one small glass. Its step scatters from glass to glass by 0.6 to 1.2 V, depending on the layer, so only the mean of many is a prediction. A state's shares are as the DFT code divides it among the atoms, and another division would give other shares.", "zero_of_the_shifts": "The blank only adds HfO₂ to HfO₂, which should shift nothing, yet its vacuum step lies 0.21 ± 0.05 V from that of the stack with no layer, for an unknown cause. So the zero of these shifts is unsure by about that much, and those from the blank were mostly more negative than the measured ones.", "threshold_shift_of_all_cells_V": {"mean": -0.811, "standard_error": 0.086, "cells": 125, "mean_from_the_stack_with_no_layer": -0.596}, "r2SCAN": {"vacuum_step_hafnia_less_silica_eV": 0.644, "slab_gap_eV": 3.076, "highest_filled_state_shares": {"O": 0.95, "Si": 0.0, "Hf": 0.05, "Rb": 0.0, "Ge": 0.0}, "lowest_empty_state_shares": {"O": 0.68, "Si": 0.22, "Hf": 0.05, "Rb": 0.02, "Ge": 0.03}, "threshold_shift_V": -2.481, "largest_force_left_eV_per_angstrom": 0.088, "dopants": {"Ge": {"effective_coordination_number": 4.21, "oxygen_bond_angstrom": 1.8, "share_of_its_oxygens_on_Si": 0.22, "share_of_its_oxygens_on_Hf": 0.78}, "Rb": {"effective_coordination_number": 6.19, "oxygen_bond_angstrom": 2.916, "share_of_its_oxygens_on_Si": 0.71, "share_of_its_oxygens_on_Hf": 0.57}}, "Si_O_Si_bridges": 42, "oxygens_on_one_Si": 12, "O_O_bonds": 0}, "structure_from_the_learned_potentials": {"cell_angstrom": [10.5, 10.5, 28.0], "elements": "O Si Si O O Si Si O O Si O O O O O O Si Si O O O O O Si O O O O O Si O O Si Si Si O O O O O Si O Si O O Si O Si O O O O O O Si Si Si O Si O Si O O O O O Si Si Si O O O O O O O Hf O O Hf Hf O Hf O Hf O O Hf O O O Hf O O Hf O Hf O O Hf O O O O Hf O O O Hf Hf O O O Hf O Hf O Hf O O O Hf O Hf O Hf O O O Hf O O Hf O O Hf O Hf O O O Hf O O O Rb O Ge O Rb O Ge O", "tags": "011101101001001000001100111100000101100011010011010001100011010011011000122121121211212112122221111211222212211222212111211221121211122122112122111111111", "positions_angstrom": [[3.617, 1.126, 7.468], [9.66, 3.795, 15.442], [8.017, 1.13, 11.829], [8.071, 0.85, 10.242], [2.63, 7.328, 5.641], [7.306, 7.249, 11.524], [1.541, 1.434, 10.981], [6.095, 4.151, 5.878], [7.783, 5.724, 11.028], [1.507, 3.139, 6.264], [9.418, 0.23, 6.095], [1.758, 8.123, 10.048], [2.141, 4.634, 6.025], [0.182, 6.115, 6.087], [6.024, 3.048, 10.303], [10.441, 2.784, 5.932], [6.279, 2.517, 6.068], [1.749, 6.162, 6.417], [7.219, 9.412, 6.947], [8.988, 1.961, 8.018], [1.819, 10.435, 11.495], [8.982, 2.406, 12.068], [2.459, 2.173, 5.367], [8.832, 9.543, 7.048], [6.806, 4.012, 12.675], [3.992, 8.992, 10.706], [10.039, 8.25, 13.01], [1.164, 6.784, 14.39], [9.32, 8.074, 6.651], [2.61, 7.685, 8.737], [4.846, 8.746, 6.408], [6.202, 2.205, 7.667], [6.778, 5.261, 6.869], [8.645, 8.934, 13.446], [9.443, 6.507, 7.023], [0.169, 1.352, 10.081], [6.49, 1.47, 12.288], [1.699, 2.822, 7.859], [9.465, 6.393, 8.655], [7.808, 2.2, 5.617], [0.996, 8.225, 13.769], [5.723, 7.186, 11.22], [3.26, 8.761, 6.184], [10.154, 5.449, 11.094], [5.09, 1.649, 5.352], [9.194, 1.832, 6.393], [2.777, 1.763, 9.981], [2.441, 8.994, 11.259], [9.324, 9.931, 8.546], [8.525, 7.874, 10.597], [3.969, 6.852, 9.05], [2.619, 8.9, 7.662], [6.53, 4.688, 8.368], [2.21, 8.213, 12.629], [5.854, 2.946, 11.921], [3.077, 2.262, 8.495], [6.088, 8.315, 7.314], [6.265, 6.781, 6.824], [9.186, 6.388, 10.226], [1.65, 2.451, 12.263], [3.602, 1.123, 5.837], [4.32, 3.061, 12.394], [8.343, 5.433, 6.524], [1.749, 6.509, 8.025], [8.519, 10.34, 12.642], [8.592, 9.411, 14.997], [5.746, 3.326, 8.745], [9.326, 0.915, 9.233], [4.914, 7.847, 10.01], [5.972, 8.356, 8.947], [3.092, 10.142, 5.334], [4.138, 3.494, 8.595], [0.977, 9.564, 14.677], [0.38, 7.574, 20.642], [0.429, 9.325, 22.597], [4.223, 5.896, 18.767], [1.795, 9.323, 21.122], [1.016, 1.19, 16.758], [4.082, 8.671, 18.644], [7.044, 2.316, 21.141], [10.41, 7.203, 18.585], [5.632, 0.571, 20.652], [8.783, 4.315, 12.341], [9.768, 2.244, 14.904], [9.635, 4.068, 22.233], [9.563, 5.347, 18.438], [8.487, 9.321, 22.662], [0.721, 4.046, 18.405], [1.658, 2.22, 18.991], [8.155, 4.066, 20.854], [9.271, 0.192, 17.187], [7.044, 5.818, 21.14], [3.23, 9.321, 22.657], [8.489, 5.821, 22.662], [1.794, 2.322, 21.119], [6.42, 0.459, 16.924], [2.695, 8.61, 17.337], [2.603, 4.552, 14.098], [6.376, 7.788, 16.809], [7.047, 9.318, 21.136], [6.715, 9.603, 18.989], [2.845, 3.88, 17.303], [5.674, 2.317, 22.613], [5.628, 4.066, 20.654], [1.793, 5.823, 21.122], [2.91, 7.574, 20.838], [7.013, 5.809, 19.092], [8.158, 7.568, 20.849], [9.634, 7.57, 22.232], [4.472, 4.017, 18.617], [5.964, 4.043, 17.456], [5.629, 7.562, 20.654], [8.488, 2.316, 22.666], [9.636, 0.57, 22.231], [5.674, 5.815, 22.613], [10.184, 0.41, 15.463], [0.378, 4.072, 20.641], [7.862, 4.082, 18.276], [1.038, 7.239, 16.976], [3.46, 7.058, 16.226], [0.431, 2.323, 22.598], [2.971, 1.654, 16.833], [3.263, 10.278, 16.529], [4.377, 4.071, 22.234], [5.673, 9.319, 22.603], [2.106, 5.761, 15.78], [1.515, 5.752, 19.091], [2.912, 0.571, 20.836], [9.629, 2.68, 18.54], [4.377, 7.57, 22.234], [1.21, 9.394, 18.772], [6.985, 2.22, 19.072], [0.098, 0.847, 18.587], [2.908, 4.075, 20.838], [0.43, 5.821, 22.599], [7.593, 9.274, 17.009], [0.383, 0.576, 20.64], [4.378, 0.57, 22.233], [8.891, 8.261, 18.1], [4.418, 1.746, 18.335], [8.161, 0.569, 20.846], [5.529, 7.319, 18.529], [3.231, 2.322, 22.649], [3.231, 5.824, 22.654], [3.279, 1.961, 14.852], [2.367, 5.404, 11.432], [9.479, 4.69, 14.078], [2.916, 2.971, 13.506], [8.345, 3.95, 16.339], [6.269, 2.539, 15.195], [0.483, 4.298, 16.28], [5.951, 0.784, 18.603], [7.479, 7.858, 13.004]]}, "structure_after_r2SCAN": {"cell_angstrom": [10.5, 10.5, 28.0], "elements": "O Si Si O O Si Si O O Si O O O O O O Si Si O O O O O Si O O O O O Si O O Si Si Si O O O O O Si O Si O O Si O Si O O O O O O Si Si Si O Si O Si O O O O O Si Si Si O O O O O O O Hf O O Hf Hf O Hf O Hf O O Hf O O O Hf O O Hf O Hf O O Hf O O O O Hf O O O Hf Hf O O O Hf O Hf O Hf O O O Hf O Hf O Hf O O O Hf O O Hf O O Hf O Hf O O O Hf O O O Rb O Ge O Rb O Ge O", "tags": "011101101001001000001100111100000101100011010011010001100011010011011000122121121211212112122221111211222212211222212111211221121211122122112122111111111", "positions_angstrom": [[3.617, 1.126, 7.468], [9.765, 3.322, 15.402], [8.076, 0.903, 11.839], [8.095, 0.791, 10.229], [2.63, 7.328, 5.641], [7.298, 7.008, 11.506], [1.566, 1.332, 10.966], [6.095, 4.151, 5.878], [7.799, 5.503, 10.985], [1.507, 3.139, 6.264], [9.418, 0.23, 6.095], [1.76, 8.099, 10.04], [2.141, 4.634, 6.025], [0.182, 6.115, 6.087], [6.034, 2.948, 10.281], [10.441, 2.784, 5.932], [6.279, 2.517, 6.068], [1.749, 6.162, 6.417], [7.219, 9.412, 6.947], [8.988, 1.961, 8.018], [1.83, 10.336, 11.491], [9.05, 2.165, 12.127], [2.459, 2.173, 5.367], [8.832, 9.543, 7.048], [6.876, 3.781, 12.662], [4.022, 8.914, 10.762], [10.072, 7.911, 12.976], [1.313, 6.391, 14.269], [9.32, 8.074, 6.651], [2.61, 7.685, 8.737], [4.846, 8.746, 6.408], [6.202, 2.205, 7.667], [6.778, 5.261, 6.869], [8.679, 8.631, 13.385], [9.443, 6.507, 7.023], [0.201, 1.304, 10.05], [6.54, 1.248, 12.244], [1.699, 2.822, 7.859], [9.465, 6.393, 8.655], [7.808, 2.2, 5.617], [1.035, 7.859, 13.749], [5.733, 7.015, 11.148], [3.26, 8.761, 6.184], [10.182, 5.252, 11.044], [5.09, 1.649, 5.352], [9.194, 1.832, 6.393], [2.785, 1.682, 9.948], [2.457, 8.897, 11.287], [9.324, 9.931, 8.546], [8.51, 7.689, 10.615], [3.969, 6.852, 9.05], [2.619, 8.9, 7.662], [6.53, 4.688, 8.368], [2.231, 8.043, 12.604], [5.908, 2.732, 11.903], [3.077, 2.262, 8.495], [6.088, 8.315, 7.314], [6.265, 6.781, 6.824], [9.2, 6.222, 10.227], [1.695, 2.303, 12.263], [3.602, 1.123, 5.837], [4.38, 2.769, 12.382], [8.343, 5.433, 6.524], [1.749, 6.509, 8.025], [8.541, 10.034, 12.552], [8.613, 9.058, 14.935], [5.746, 3.326, 8.745], [9.342, 0.903, 9.23], [4.933, 7.799, 10.013], [5.972, 8.356, 8.947], [3.092, 10.142, 5.334], [4.138, 3.494, 8.595], [1.006, 9.128, 14.725], [0.506, 6.922, 20.6], [0.555, 8.674, 22.554], [4.339, 5.275, 18.718], [1.921, 8.672, 21.08], [1.096, 0.662, 16.74], [4.241, 8.111, 18.596], [7.17, 1.665, 21.098], [10.512, 6.584, 18.56], [5.758, -0.08, 20.61], [8.844, 4.077, 12.341], [9.899, 1.793, 14.821], [9.761, 3.416, 22.19], [9.684, 4.733, 18.392], [8.613, 8.67, 22.62], [0.853, 3.429, 18.367], [1.779, 1.573, 18.954], [8.281, 3.415, 20.811], [9.343, -0.358, 17.189], [7.169, 5.166, 21.098], [3.356, 8.67, 22.614], [8.615, 5.169, 22.62], [1.92, 1.671, 21.077], [6.47, -0.172, 16.884], [2.813, 8.087, 17.339], [2.752, 4.167, 14.144], [6.53, 7.159, 16.767], [7.173, 8.667, 21.094], [6.862, 8.967, 18.942], [2.946, 3.247, 17.321], [5.799, 1.665, 22.57], [5.754, 3.415, 20.612], [1.919, 5.172, 21.08], [3.036, 6.922, 20.796], [7.123, 5.174, 19.046], [8.284, 6.917, 20.806], [9.76, 6.918, 22.19], [4.598, 3.395, 18.625], [6.076, 3.384, 17.438], [5.755, 6.911, 20.611], [8.614, 1.665, 22.623], [9.762, -0.081, 22.189], [5.8, 5.164, 22.57], [10.23, -0.025, 15.484], [0.504, 3.421, 20.598], [7.982, 3.457, 18.251], [1.12, 6.713, 16.926], [3.581, 6.53, 16.232], [0.557, 1.671, 22.555], [3.057, 1.106, 16.821], [3.345, 9.732, 16.467], [4.503, 3.419, 22.192], [5.799, 8.668, 22.561], [2.16, 5.339, 15.763], [1.64, 5.134, 19.024], [3.038, -0.08, 20.794], [9.75, 2.073, 18.513], [4.503, 6.918, 22.192], [1.347, 8.789, 18.754], [7.109, 1.563, 19.029], [0.196, 0.239, 18.58], [3.034, 3.424, 20.796], [0.556, 5.169, 22.556], [7.698, 8.674, 16.978], [0.509, -0.075, 20.598], [4.504, -0.082, 22.19], [9.035, 7.67, 18.038], [4.512, 1.126, 18.315], [8.286, -0.082, 20.803], [5.639, 6.694, 18.482], [3.357, 1.671, 22.606], [3.357, 5.172, 22.611], [3.326, 1.487, 14.794], [2.426, 5.291, 11.671], [9.561, 4.298, 14.086], [3.009, 2.601, 13.527], [8.451, 3.383, 16.303], [6.362, 1.94, 15.176], [0.596, 3.794, 16.231], [6.045, 0.152, 18.575], [7.485, 7.565, 12.996]]}, "run_times": ["melt and quench of 2 cells with the learned potential PET-MAD, 64 runs (153 atoms): 1,929 to 5,661 s each on 4 vCPUs (AMD EPYC, Intel Xeon).", "r²SCAN relaxation, 128 runs (153 atoms): 96 to 841 s each on 16 vCPUs (AMD EPYC, Intel Xeon).", "HSE06 single point, 4 runs (153 atoms): 446 to 728 s each on 16 vCPUs (AMD EPYC, Intel Xeon)."]}